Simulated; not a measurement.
{"material": "amorphous Si₁O₁.₄₅N₀.₃₆ on 3C-SiC", "family": "amorphous insulators on silicon, germanium and other cubic channels", "design": {"channel": "3C-SiC", "host": "Si", "guest": "Si", "share": 0.4, "nitrogen": 0.2}, "what": "one periodic stack of amorphous Si₁O₁.₄₅N₀.₃₆ and 3C-SiC(001), with two interfaces", "formula": "C60N16O64Si104", "method": "A stack is periodic, with two abrupt interfaces on 3C-SiC(001), and has no native oxide, interlayer, hydrogen or fixed charge. Both of the channel's faces end in Si. The insulator has just enough extra anions to take the electrons of the faces' cut bonds. The insulator was melted and quenched between the faces by the learned potential PET-MAD, with every mass set to 25 u, under restraints that keep the channel whole, its back bonds free of anions, the anions apart and the film unpolarised. Then r²SCAN relaxed it for up to about eight steps at one k-point, with the channel's inner planes held, and lined up the two sides by the potentials at their atoms. The insulator's edges are medians over 6 cells of the glass alone, which PET-MAD quenched and r²SCAN relaxed. They are from PBE0 with 1/ε∞ of exact exchange, in one snapshot of PET-MAD's zero-point and 300 K vibrations. The channel's edges are HSE06's at r²SCAN's lattice, with the valence edge raised as spin–orbit coupling raises r²SCAN's. The code is our DFT code, but for the channel's lattice and spin–orbit shift and the glass's ε∞, which are VASP's.", "check_against_measurements": {"summary": "This method failed its check, against internal photoemission from one group on 12 channels and photoemission from seven groups on silicon. Between channels, a change in the insulator's conduction edge over the channel's valence edge was 0.68 eV off (root mean square), where 0.5 was allowed and predicting no change gives 0.70. A change of insulator was 0.69 eV off for electrons, against 0.64, and 0.87 for holes, against 0.92. Without silica, both were about twice as far off as predicting no change. Against internal photoemission, the conduction edges of insulators other than silica lay 0.5 eV too low on silicon, on average, and 0.5 eV too high on germanium. Barriers for holes were 0.7 eV too high on average, and Al₂O₃'s and HfO₂'s on silicon 0.9 to 2.3 eV too high. Nine of the alloy channels weren't compared, SiGe among them. The channel's gap, which the barrier for electrons subtracts, is unchecked, as are the density, the permittivity and the bonds.", "properties": {}}, "caveats": ["The potential feels no long-range field, and it sets where the ions near the interface end up, and so the interface's dipole. Melting eight pairs again in r²SCAN moved their mean barriers by up to 0.7 eV, and the standard errors leave that out.", "A stack has a gap if r²SCAN gives it over 0.3 eV at its one k-point. The others are averaged in, and the mean is unsound if they are the majority.", "By our own rule, a cell is partly crystallised if its cations' strongest Bragg peak is over half a perfect crystal's. Glassy ones have 0.15 to 0.4 of it, and some lie between.", "The hybrid's gaps of these glasses can miss those of real films by about 2 eV either way. Silica's is 9.9 eV against a measured 8.9 (Afanas'ev and Stesmans, 2000)."], "against_photoemission": "This very pair wasn't compared. In the check's SiO₂ on 3C-SiC, the insulator's conduction edge over the channel's valence edge is within 0.1 eV of one group's measured value, and the barrier for holes is 1.09 eV above what follows from that group's gap of the insulator. Nitrogen moves the valence edge, and this design may miss by another amount.", "this_stack": {"electron_barrier_ev": 2.643, "hole_barrier_ev": 2.535, "r2scan_gap_at_one_k_point_ev": 0.456}, "mean_of_all_stacks": {"electron_barrier_ev": 3.567, "hole_barrier_ev": 1.606, "percent_with_a_gap": 80.0}, "partly_crystallised": false, "strongest_bragg_peak_of_the_cations": 0.294, "mean_atom_of_the_channel_faces": {"bonds_to_insulator_anions": 1.8, "bonds_to_insulator_cations": 0.0, "bonds_along_the_face": 0.1, "share_with_under_four_bonds": 0.1}, "largest_force_left_ev_angstrom": 1.055, "quench_ps": 13.8, "structure_from_learned_potential": {"lattice_angstrom": [[8.708, 4.354, 0.0], [-4.354, 8.708, 0.0], [0.0, 0.0, 31.627]], "sites_fractional": [["Si", 0.9702, 0.9829, 0.4138], ["Si", 0.3252, 0.1174, 0.4158], ["Si", 0.1775, 0.3918, 0.4095], ["Si", 0.4659, 0.4958, 0.416], ["Si", 0.3883, 0.7949, 0.4129], ["Si", 0.6904, 0.894, 0.4075], ["Si", 0.6107, 0.2022, 0.41], ["Si", 0.8974, 0.2984, 0.4113], ["Si", 0.8271, 0.6123, 0.4123], ["Si", 0.1067, 0.7002, 0.4084], ["C", 0.2508, 0.2482, 0.3788], ["C", 0.3484, 0.9533, 0.3826], ["C", 0.443, 0.6465, 0.3799], ["C", 0.546, 0.3573, 0.3813], ["C", 0.6469, 0.0484, 0.3767], ["C", 0.7488, 0.7456, 0.3768], ["C", 0.8489, 0.4527, 0.3795], ["C", 0.9488, 0.1438, 0.3801], ["C", 0.0464, 0.8503, 0.3776], ["C", 0.1492, 0.5469, 0.3766], ["Si", 0.0991, 0.1953, 0.3443], ["Si", 0.1981, 0.9029, 0.3446], ["Si", 0.2976, 0.5979, 0.3426], ["Si", 0.3987, 0.3016, 0.3437], ["Si", 0.4968, 0.9999, 0.3435], ["Si", 0.5976, 0.6957, 0.3436], ["Si", 0.6983, 0.4046, 0.3448], ["Si", 0.8004, 0.0983, 0.3431], ["Si", 0.899, 0.7996, 0.3422], ["Si", 0.9976, 0.4994, 0.3427], ["C", 0.15, 0.05, 0.3098], ["C", 0.45, 0.15, 0.3098], ["C", 0.35, 0.45, 0.3098], ["C", 0.65, 0.55, 0.3098], ["C", 0.55, 0.85, 0.3098], ["C", 0.85, 0.95, 0.3098], ["C", 0.75, 0.25, 0.3098], ["C", 0.05, 0.35, 0.3098], ["C", 0.95, 0.65, 0.3098], ["C", 0.25, 0.75, 0.3098], ["Si", 0.0, 0.0, 0.2753], ["Si", 0.3, 0.1, 0.2753], ["Si", 0.2, 0.4, 0.2753], ["Si", 0.5, 0.5, 0.2753], ["Si", 0.4, 0.8, 0.2753], ["Si", 0.7, 0.9, 0.2753], ["Si", 0.6, 0.2, 0.2753], ["Si", 0.9, 0.3, 0.2753], ["Si", 0.8, 0.6, 0.2753], ["Si", 0.1, 0.7, 0.2753], ["C", 0.25, 0.25, 0.2409], ["C", 0.35, 0.95, 0.2409], ["C", 0.45, 0.65, 0.2409], ["C", 0.55, 0.35, 0.2409], ["C", 0.65, 0.05, 0.2409], ["C", 0.75, 0.75, 0.2409], ["C", 0.85, 0.45, 0.2409], ["C", 0.95, 0.15, 0.2409], ["C", 0.05, 0.85, 0.2409], ["C", 0.15, 0.55, 0.2409], ["Si", 0.1, 0.2, 0.2065], ["Si", 0.2, 0.9, 0.2065], ["Si", 0.3, 0.6, 0.2065], ["Si", 0.4, 0.3, 0.2065], ["Si", 0.5, 1.0, 0.2065], ["Si", 0.6, 0.7, 0.2065], ["Si", 0.7, 0.4, 0.2065], ["Si", 0.8, 0.1, 0.2065], ["Si", 0.9, 0.8, 0.2065], ["Si", 1.0, 0.5, 0.2065], ["C", 0.15, 0.05, 0.1721], ["C", 0.45, 0.15, 0.1721], ["C", 0.35, 0.45, 0.1721], ["C", 0.65, 0.55, 0.1721], ["C", 0.55, 0.85, 0.1721], ["C", 0.85, 0.95, 0.1721], ["C", 0.75, 0.25, 0.1721], ["C", 0.05, 0.35, 0.1721], ["C", 0.95, 0.65, 0.1721], ["C", 0.25, 0.75, 0.1721], ["Si", 0.0, 0.0, 0.1377], ["Si", 0.3, 0.1, 0.1377], ["Si", 0.2, 0.4, 0.1377], ["Si", 0.5, 0.5, 0.1377], ["Si", 0.4, 0.8, 0.1377], ["Si", 0.7, 0.9, 0.1377], ["Si", 0.6, 0.2, 0.1377], ["Si", 0.9, 0.3, 0.1377], ["Si", 0.8, 0.6, 0.1377], ["Si", 0.1, 0.7, 0.1377], ["C", 0.25, 0.25, 0.1033], ["C", 0.35, 0.95, 0.1033], ["C", 0.45, 0.65, 0.1033], ["C", 0.55, 0.35, 0.1033], ["C", 0.65, 0.05, 0.1033], ["C", 0.75, 0.75, 0.1033], ["C", 0.85, 0.45, 0.1033], ["C", 0.95, 0.15, 0.1033], ["C", 0.05, 0.85, 0.1033], ["C", 0.15, 0.55, 0.1033], ["Si", 0.0981, 0.1976, 0.0692], ["Si", 0.2015, 0.8978, 0.0708], ["Si", 0.2999, 0.6001, 0.0703], ["Si", 0.3993, 0.3005, 0.0694], ["Si", 0.5017, 0.0001, 0.0694], ["Si", 0.6002, 0.7037, 0.0689], ["Si", 0.6997, 0.4039, 0.0688], ["Si", 0.8032, 0.1023, 0.067], ["Si", 0.8975, 0.805, 0.0695], ["Si", 0.9977, 0.5039, 0.0704], ["C", 0.1498, 0.0445, 0.0352], ["C", 0.4523, 0.1505, 0.0342], ["C", 0.3479, 0.4522, 0.0342], ["C", 0.649, 0.5538, 0.0319], ["C", 0.5543, 0.8534, 0.0323], ["C", 0.853, 0.953, 0.0297], ["C", 0.7507, 0.2595, 0.0303], ["C", 0.0456, 0.3533, 0.0351], ["C", 0.9456, 0.6554, 0.0356], ["C", 0.254, 0.7483, 0.0364], ["Si", 0.0273, 0.9482, 0.9991], ["Si", 0.3021, 0.0863, 0.0043], ["Si", 0.1923, 0.4109, 0.0034], ["Si", 0.4938, 0.5084, 0.9998], ["Si", 0.3993, 0.7985, 0.0017], ["Si", 0.6974, 0.9151, 0.997], ["Si", 0.5971, 0.2075, 0.9994], ["Si", 0.8988, 0.3275, 0.9994], ["Si", 0.797, 0.6187, 0.0016], ["Si", 0.0992, 0.7144, 0.0045], ["O", 0.053, 0.4636, 0.8941], ["N", 0.2119, 0.8846, 0.8463], ["Si", 0.7601, 0.3973, 0.7731], ["Si", 0.6047, 0.6843, 0.4757], ["O", 0.9123, 0.8045, 0.6421], ["N", 0.7591, 0.0496, 0.6389], ["Si", 0.6045, 0.0529, 0.6638], ["O", 0.0407, 0.4612, 0.5497], ["Si", 0.4143, 0.4109, 0.8239], ["Si", 0.1604, 0.0418, 0.4911], ["Si", 0.6415, 0.1836, 0.8312], ["O", 0.1354, 0.7234, 0.6823], ["Si", 0.5513, 0.3613, 0.6878], ["O", 0.8394, 0.3661, 0.5101], ["O", 0.0406, 0.3465, 0.4363], ["N", 0.6465, 0.0642, 0.9665], ["O", 0.4973, 0.264, 0.8205], ["N", 0.8996, 0.2355, 0.5829], ["O", 0.2517, 0.2214, 0.6469], ["O", 0.5443, 0.9393, 0.8934], ["O", 0.3108, 0.409, 0.913], ["Si", 0.0916, 0.1741, 0.941], ["O", 0.2459, 0.1415, 0.4606], ["O", 0.4811, 0.0366, 0.6304], ["Si", 0.6454, 0.8937, 0.8546], ["Si", 0.4908, 0.804, 0.7086], ["Si", 0.8787, 0.1793, 0.634], ["O", 0.4924, 0.508, 0.8576], ["O", 0.0539, 0.7351, 0.5199], ["N", 0.2391, 0.2386, 0.9723], ["O", 0.6147, 0.749, 0.521], ["N", 0.2429, 0.7441, 0.4419], ["O", 0.8932, 0.4182, 0.7439], ["Si", 0.3926, 0.9977, 0.5891], ["Si", 0.0116, 0.545, 0.9367], ["Si", 0.1076, 0.6103, 0.5523], ["O", 0.3613, 0.3573, 0.5222], ["O", 0.6682, 0.1814, 0.8828], ["N", 0.6882, 0.533, 0.7986], ["Si", 0.5655, 0.7505, 0.571], ["O", 0.2552, 0.9136, 0.5069], ["Si", 0.9493, 0.4119, 0.6951], ["O", 0.6293, 0.409, 0.7352], ["O", 0.553, 0.8211, 0.4404], ["O", 0.0167, 0.0951, 0.6459], ["O", 0.055, 0.017, 0.9509], ["O", 0.7381, 0.6186, 0.4553], ["N", 0.137, 0.5545, 0.9736], ["Si", 0.1843, 0.3687, 0.8812], ["O", 0.2314, 0.9946, 0.6026], ["O", 0.7902, 0.8697, 0.8823], ["O", 0.0826, 0.1151, 0.5292], ["Si", 0.5796, 0.0839, 0.9159], ["O", 0.2518, 0.3829, 0.8351], ["O", 0.3481, 0.8261, 0.7369], ["O", 0.1023, 0.6565, 0.6019], ["O", 0.4332, 0.8495, 0.5712], ["O", 0.1319, 0.2126, 0.8927], ["O", 0.2157, 0.9832, 0.6856], ["O", 0.5726, 0.6765, 0.7294], ["Si", 0.1769, 0.0712, 0.6444], ["N", 0.7525, 0.249, 0.4394], ["N", 0.7333, 0.5917, 0.891], ["N", 0.494, 0.5544, 0.468], ["O", 0.6849, 0.8195, 0.5985], ["Si", 0.8043, 0.7284, 0.9099], ["Si", 0.2602, 0.8249, 0.692], ["O", 0.6489, 0.0191, 0.8203], ["O", 0.5848, 0.1993, 0.6871], ["O", 0.8663, 0.4871, 0.9703], ["O", 0.8629, 0.2969, 0.6699], ["Si", 0.929, 0.0997, 0.5493], ["Si", 0.6355, 0.5945, 0.8486], ["O", 0.4771, 0.1498, 0.4358], ["O", 0.4305, 0.1594, 0.918], ["O", 0.8213, 0.9367, 0.4354], ["O", 0.9465, 0.551, 0.6682], ["Si", 0.4805, 0.2631, 0.5441], ["O", 0.8193, 0.0988, 0.5105], ["N", 0.5244, 0.3526, 0.9706], ["O", 0.3086, 0.4365, 0.4417], ["O", 0.758, 0.2589, 0.8015], ["O", 0.3995, 0.7773, 0.6653], ["N", 0.265, 0.6135, 0.5216], ["O", 0.6247, 0.4538, 0.6529], ["O", 0.0544, 0.9773, 0.4573], ["Si", 0.0217, 0.6822, 0.6466], ["O", 0.3478, 0.9446, 0.9774], ["O", 0.9547, 0.2564, 0.956], ["N", 0.7846, 0.5067, 0.5839], ["O", 0.5938, 0.7536, 0.8334], ["O", 0.4145, 0.5002, 0.7801], ["Si", 0.56, 0.5494, 0.7608], ["O", 0.9631, 0.6989, 0.9251], ["Si", 0.8179, 0.9032, 0.6134], ["Si", 0.2565, 0.3362, 0.6825], ["Si", 0.3527, 0.4937, 0.4949], ["O", 0.5932, 0.9311, 0.6997], ["O", 0.9735, 0.6519, 0.4349], ["Si", 0.8852, 0.3999, 0.5595], ["O", 0.5932, 0.2445, 0.5076], ["O", 0.1095, 0.3684, 0.7012], ["O", 0.5247, 0.6002, 0.5872], ["O", 0.9106, 0.9554, 0.5739], ["O", 0.7506, 0.7601, 0.9679], ["O", 0.4119, 0.1167, 0.5541], ["O", 0.4469, 0.6546, 0.9757], ["Si", 0.3861, 0.2968, 0.9419], ["Si", 0.7505, 0.2396, 0.4934], ["N", 0.2776, 0.945, 0.8254], ["Si", 0.6304, 0.4748, 0.6012], ["Si", 0.2035, 0.7586, 0.4961], ["N", 0.3921, 0.4108, 0.6968], ["O", 0.5455, 0.3354, 0.585]]}, "structure_after_r2scan": {"lattice_angstrom": [[8.708, 4.354, 0.0], [-4.354, 8.708, 0.0], [0.0, 0.0, 31.627]], "sites_fractional": [["Si", 0.9721, 0.9812, 0.4145], ["Si", 0.3298, 0.1174, 0.416], ["Si", 0.1833, 0.3931, 0.4132], ["Si", 0.4683, 0.4945, 0.4081], ["Si", 0.3916, 0.7942, 0.4128], ["Si", 0.692, 0.891, 0.4081], ["Si", 0.6154, 0.2018, 0.4104], ["Si", 0.898, 0.2966, 0.4107], ["Si", 0.828, 0.6093, 0.4127], ["Si", 0.1087, 0.6986, 0.4096], ["C", 0.2526, 0.2488, 0.3803], ["C", 0.3506, 0.9536, 0.3828], ["C", 0.4496, 0.6559, 0.3777], ["C", 0.5562, 0.3509, 0.3791], ["C", 0.6485, 0.0463, 0.3772], ["C", 0.7519, 0.7443, 0.3772], ["C", 0.8508, 0.4521, 0.3793], ["C", 0.9495, 0.1412, 0.3799], ["C", 0.0491, 0.8494, 0.3783], ["C", 0.1522, 0.546, 0.378], ["Si", 0.1017, 0.196, 0.3455], ["Si", 0.1996, 0.9027, 0.3452], ["Si", 0.3, 0.597, 0.3442], ["Si", 0.4002, 0.3028, 0.3453], ["Si", 0.4979, 0.0002, 0.3441], ["Si", 0.6003, 0.6987, 0.3438], ["Si", 0.7022, 0.4033, 0.3446], ["Si", 0.8006, 0.0977, 0.3437], ["Si", 0.9011, 0.7993, 0.3431], ["Si", 0.001, 0.5003, 0.344], ["C", 0.15, 0.05, 0.3098], ["C", 0.45, 0.15, 0.3098], ["C", 0.35, 0.45, 0.3098], ["C", 0.65, 0.55, 0.3098], ["C", 0.55, 0.85, 0.3098], ["C", 0.85, 0.95, 0.3098], ["C", 0.75, 0.25, 0.3098], ["C", 0.05, 0.35, 0.3098], ["C", 0.95, 0.65, 0.3098], ["C", 0.25, 0.75, 0.3098], ["Si", 0.0, 0.0, 0.2753], ["Si", 0.3, 0.1, 0.2753], ["Si", 0.2, 0.4, 0.2753], ["Si", 0.5, 0.5, 0.2753], ["Si", 0.4, 0.8, 0.2753], ["Si", 0.7, 0.9, 0.2753], ["Si", 0.6, 0.2, 0.2753], ["Si", 0.9, 0.3, 0.2753], ["Si", 0.8, 0.6, 0.2753], ["Si", 0.1, 0.7, 0.2753], ["C", 0.25, 0.25, 0.2409], ["C", 0.35, 0.95, 0.2409], ["C", 0.45, 0.65, 0.2409], ["C", 0.55, 0.35, 0.2409], ["C", 0.65, 0.05, 0.2409], ["C", 0.75, 0.75, 0.2409], ["C", 0.85, 0.45, 0.2409], ["C", 0.95, 0.15, 0.2409], ["C", 0.05, 0.85, 0.2409], ["C", 0.15, 0.55, 0.2409], ["Si", 0.1, 0.2, 0.2065], ["Si", 0.2, 0.9, 0.2065], ["Si", 0.3, 0.6, 0.2065], ["Si", 0.4, 0.3, 0.2065], ["Si", 0.5, 1.0, 0.2065], ["Si", 0.6, 0.7, 0.2065], ["Si", 0.7, 0.4, 0.2065], ["Si", 0.8, 0.1, 0.2065], ["Si", 0.9, 0.8, 0.2065], ["Si", 1.0, 0.5, 0.2065], ["C", 0.15, 0.05, 0.1721], ["C", 0.45, 0.15, 0.1721], ["C", 0.35, 0.45, 0.1721], ["C", 0.65, 0.55, 0.1721], ["C", 0.55, 0.85, 0.1721], ["C", 0.85, 0.95, 0.1721], ["C", 0.75, 0.25, 0.1721], ["C", 0.05, 0.35, 0.1721], ["C", 0.95, 0.65, 0.1721], ["C", 0.25, 0.75, 0.1721], ["Si", 0.0, 0.0, 0.1377], ["Si", 0.3, 0.1, 0.1377], ["Si", 0.2, 0.4, 0.1377], ["Si", 0.5, 0.5, 0.1377], ["Si", 0.4, 0.8, 0.1377], ["Si", 0.7, 0.9, 0.1377], ["Si", 0.6, 0.2, 0.1377], ["Si", 0.9, 0.3, 0.1377], ["Si", 0.8, 0.6, 0.1377], ["Si", 0.1, 0.7, 0.1377], ["C", 0.25, 0.25, 0.1033], ["C", 0.35, 0.95, 0.1033], ["C", 0.45, 0.65, 0.1033], ["C", 0.55, 0.35, 0.1033], ["C", 0.65, 0.05, 0.1033], ["C", 0.75, 0.75, 0.1033], ["C", 0.85, 0.45, 0.1033], ["C", 0.95, 0.15, 0.1033], ["C", 0.05, 0.85, 0.1033], ["C", 0.15, 0.55, 0.1033], ["Si", 0.0993, 0.197, 0.0692], ["Si", 0.2009, 0.897, 0.0705], ["Si", 0.3, 0.6, 0.0701], ["Si", 0.3988, 0.3004, 0.0693], ["Si", 0.5037, 0.0013, 0.0689], ["Si", 0.6007, 0.702, 0.0685], ["Si", 0.7012, 0.4036, 0.0683], ["Si", 0.7994, 0.1003, 0.0657], ["Si", 0.9, 0.8023, 0.0688], ["Si", 0.9979, 0.5022, 0.07], ["C", 0.1516, 0.0454, 0.0357], ["C", 0.4514, 0.1516, 0.0347], ["C", 0.3486, 0.452, 0.0347], ["C", 0.6502, 0.5521, 0.032], ["C", 0.5511, 0.8508, 0.0335], ["C", 0.8585, 0.9507, 0.0302], ["C", 0.7536, 0.2609, 0.0305], ["C", 0.0488, 0.3507, 0.0356], ["C", 0.9465, 0.6509, 0.0357], ["C", 0.2535, 0.7474, 0.0365], ["Si", 0.0299, 0.945, 0.0007], ["Si", 0.3035, 0.0863, 0.0048], ["Si", 0.195, 0.407, 0.0036], ["Si", 0.4939, 0.5086, 0.9999], ["Si", 0.3999, 0.7963, 0.002], ["Si", 0.6899, 0.941, 0.0032], ["Si", 0.5989, 0.206, 0.0004], ["Si", 0.9022, 0.3255, 1.0], ["Si", 0.7999, 0.6124, 0.0007], ["Si", 0.0992, 0.7104, 0.0033], ["O", 0.0575, 0.453, 0.8931], ["N", 0.2107, 0.8417, 0.8382], ["Si", 0.7714, 0.3811, 0.7743], ["Si", 0.5995, 0.6661, 0.4737], ["O", 0.9198, 0.7866, 0.642], ["N", 0.7765, 0.0346, 0.6404], ["Si", 0.6221, 0.039, 0.6653], ["O", 0.0635, 0.4491, 0.5536], ["Si", 0.4224, 0.3888, 0.824], ["Si", 0.166, 0.0325, 0.4914], ["Si", 0.647, 0.1622, 0.8298], ["O", 0.1454, 0.7252, 0.684], ["Si", 0.5704, 0.3478, 0.6883], ["O", 0.8594, 0.3568, 0.5127], ["O", 0.0369, 0.3417, 0.4351], ["N", 0.6449, 0.0682, 0.9654], ["O", 0.5022, 0.2408, 0.8182], ["N", 0.9166, 0.2246, 0.5854], ["O", 0.2624, 0.2175, 0.647], ["O", 0.5415, 0.9316, 0.8934], ["O", 0.3123, 0.4034, 0.9127], ["Si", 0.0941, 0.1677, 0.9418], ["O", 0.2538, 0.1293, 0.4615], ["O", 0.4968, 0.0228, 0.6327], ["Si", 0.6437, 0.8747, 0.8564], ["Si", 0.5053, 0.7917, 0.7107], ["Si", 0.8975, 0.1643, 0.6357], ["O", 0.5048, 0.4787, 0.8585], ["O", 0.0648, 0.7205, 0.522], ["N", 0.2425, 0.2331, 0.972], ["O", 0.6076, 0.7215, 0.5206], ["N", 0.2474, 0.7418, 0.443], ["O", 0.9067, 0.4023, 0.746], ["Si", 0.4113, 0.9884, 0.5901], ["Si", 0.0174, 0.5377, 0.9354], ["Si", 0.1278, 0.6004, 0.5542], ["O", 0.3822, 0.3606, 0.5294], ["O", 0.6736, 0.1674, 0.881], ["N", 0.6982, 0.516, 0.8], ["Si", 0.5758, 0.7354, 0.5709], ["O", 0.2579, 0.9057, 0.5092], ["Si", 0.968, 0.3987, 0.6976], ["O", 0.6425, 0.3942, 0.7366], ["O", 0.5552, 0.8137, 0.4418], ["O", 0.0339, 0.0775, 0.6482], ["O", 0.056, 0.0112, 0.9521], ["O", 0.7411, 0.6105, 0.4563], ["N", 0.1403, 0.5475, 0.9731], ["Si", 0.1884, 0.3572, 0.8811], ["O", 0.2495, 0.9889, 0.6033], ["O", 0.7854, 0.8519, 0.8843], ["O", 0.0934, 0.1099, 0.5299], ["Si", 0.5805, 0.0775, 0.9148], ["O", 0.2594, 0.3642, 0.8351], ["O", 0.3631, 0.8194, 0.7386], ["O", 0.1213, 0.6465, 0.6044], ["O", 0.4462, 0.8379, 0.5733], ["O", 0.1352, 0.2024, 0.8934], ["O", 0.2417, 0.9794, 0.6865], ["O", 0.5841, 0.6635, 0.7322], ["Si", 0.1949, 0.0637, 0.6451], ["N", 0.7573, 0.2473, 0.4407], ["N", 0.7438, 0.5722, 0.8914], ["N", 0.4865, 0.5398, 0.4629], ["O", 0.7, 0.8118, 0.5948], ["Si", 0.8062, 0.7111, 0.9122], ["Si", 0.2761, 0.8188, 0.6933], ["O", 0.6524, 0.9966, 0.8204], ["O", 0.6046, 0.186, 0.6886], ["O", 0.8718, 0.4804, 0.9699], ["O", 0.8857, 0.282, 0.6721], ["Si", 0.9414, 0.0921, 0.5501], ["Si", 0.6434, 0.5733, 0.8503], ["O", 0.4809, 0.1542, 0.4364], ["O", 0.4351, 0.1593, 0.9165], ["O", 0.8225, 0.936, 0.4358], ["O", 0.9689, 0.5394, 0.6717], ["Si", 0.4997, 0.2601, 0.5474], ["O", 0.828, 0.0938, 0.5125], ["N", 0.5234, 0.3527, 0.9715], ["O", 0.2672, 0.4203, 0.4564], ["O", 0.7655, 0.2392, 0.8011], ["O", 0.414, 0.7626, 0.6677], ["N", 0.2835, 0.611, 0.5246], ["O", 0.6507, 0.4439, 0.6561], ["O", 0.054, 0.9739, 0.4587], ["Si", 0.0364, 0.6719, 0.648], ["O", 0.3497, 0.9435, 0.9785], ["O", 0.9596, 0.252, 0.9569], ["N", 0.8072, 0.4973, 0.5871], ["O", 0.5916, 0.7319, 0.8365], ["O", 0.4253, 0.4839, 0.7812], ["Si", 0.5707, 0.5329, 0.7622], ["O", 0.9713, 0.6894, 0.9219], ["Si", 0.8319, 0.8901, 0.6127], ["Si", 0.2727, 0.3288, 0.6835], ["Si", 0.3549, 0.4812, 0.4956], ["O", 0.6093, 0.9174, 0.7015], ["O", 0.9738, 0.6519, 0.4356], ["Si", 0.9061, 0.3904, 0.5618], ["O", 0.6087, 0.2468, 0.51], ["O", 0.1289, 0.3574, 0.7052], ["O", 0.5443, 0.5897, 0.5923], ["O", 0.9282, 0.947, 0.5748], ["O", 0.7581, 0.7354, 0.965], ["O", 0.4373, 0.1094, 0.5566], ["O", 0.4464, 0.6542, 0.9756], ["Si", 0.3898, 0.2938, 0.9418], ["Si", 0.764, 0.2367, 0.4943], ["N", 0.2622, 0.9402, 0.8334], ["Si", 0.6527, 0.465, 0.6042], ["Si", 0.2137, 0.7491, 0.4975], ["N", 0.4115, 0.399, 0.697], ["O", 0.5704, 0.3226, 0.5894]]}, "definitions": "The barrier for holes is the channel's valence edge less the insulator's, and that for electrons is the insulator's conduction edge less the channel's. By our own rule, the glass's valence edge passes over one filled level for every 20 anions, which in oxides usually puts it 0.2 to 0.7 eV under the highest, and with nitrogen can put it further. Its conduction edge passes over up to as many empty levels that are spread over fewer than ten atoms.", "run_times": ["r²SCAN and HSE06 on the channel's crystal in our DFT code (8 atoms): 9 s on 16 vCPUs (AMD EPYC).", "melt, quench and vibrations of the glass with PET-MAD, 6 runs (121 atoms): 1,526 to 1,768 s each on 4 vCPUs (Intel Xeon).", "r²SCAN relaxation of the glass in our DFT code, 6 runs (121 atoms): 119 to 493 s each on 16 vCPUs (AMD EPYC, Intel Xeon).", "levels of the glass in our DFT code, once with HSE06 and twice with dielectric-dependent PBE0, 6 runs (121 atoms): 172 to 542 s each on 16 vCPUs (AMD EPYC, Intel Xeon).", "melt and quench of the insulator on the channel with PET-MAD, 10 runs (244 atoms): 633 to 1,886 s each on 16 vCPUs (AMD EPYC, Intel Xeon).", "r²SCAN relaxation of the stack in our DFT code, 10 runs (244 atoms): 61 to 197 s each on 16 vCPUs (AMD EPYC, Intel Xeon)."]}